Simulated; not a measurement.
{"formula": "Sc5Ge2Bi", "space_group": "I4/mcm", "property": "magnetic moments under pressure", "method": {"name": "r²SCAN, from cells of slightly less and more volume with the shape and atoms relaxed, at 0 K", "program": "dft", "known_error": "In our tests of r²SCAN on three strongly magnetic metals, the net moment's fall with pressure was within 12% of the measured one in two of them, but three times too small in YFe₂, and in 29 crystals whose d ln m/d ln V was 1 or more, another meta-GGA found no magnetic order in half, and typically differed by a factor of two in the rest."}, "notes": ["The values leave out spin–orbit coupling.", "The remaining notes are on the crystal's structure and ground state.", "r²SCAN can give a metal moments that are too large, or that the real one lacks, and can choose the wrong order."], "structure": {"cell": {"a": 7.368, "c": 12.804}, "sites": [["Sc", "4c", 0, 0, 0], ["Sc", "16l", 0.1543, 0.6543, 0.1407], ["Ge", "8h", 0.3513, 0.8513, 0], ["Bi", "4a", 0, 0, 0.25]], "relaxed_in": "r²SCAN", "starting_structure": "a calculated one from the Alexandria database"}, "values": {"log_moment_slope_with_log_volume": 0.1, "hydrostatic_bulk_modulus_GPa": 76.7}, "ground_state": {"method": "r²SCAN", "program": "dft", "energy_above_hull_meV_per_atom": 46, "magnetic_order": "ferromagnetic"}, "notes_on_the_results": {"notes": ["With 2% less and more volume (steps of 0.02 in ln V), and the shape and atoms relaxed, in the same magnetic order, the pressure changes by +1.60 and −1.47 GPa, which is a bulk modulus of 76.7 GPa. Each 1% of volume changes a by 0.33% and c by 0.35%.", "The integral of the spin density's size, which is 0.29 μB per atom, changes by −0.17% when squeezed and by +0.22% when stretched, so d ln m/d ln V is 0.10. The net moment changes by +0.007 and −0.006 μB per formula unit."]}, "run_times": {"this_property": ["r²SCAN relaxation in a fixed cell, 5 runs (16 atoms, 245 k-points, spin-polarised): from 44 s (2 steps) to 66 s (4 steps) on 16 vCPUs (Intel Xeon), summing to 4.5 min."]}}